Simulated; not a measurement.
{"material": "amorphous BeO on 4H-SiC", "family": "amorphous insulators on GaN and silicon carbide", "design": {"channel": "4H-SiC", "host": "Be", "guest": "Be", "share": 0.4, "nitrogen": 0}, "what": "one periodic stack of amorphous BeO and 4H-SiC(0001), with two interfaces", "formula": "Be71C120H24O83Si120", "method": "Quenched from the melt with the learned potential PET-MAD, and partly relaxed in r²SCAN with the channel's inner planes held. The barriers use this stack's line-up, HSE06 edges for the channel, and dielectric-dependent PBE0 edges for the vibrating glass. The channel is two mirrored halves, whose backs are capped with hydrogen and face each other across a gap.", "check_against_measurements": {"summary": "Barriers for holes were compared with 18 photoemission values from three groups, mostly of simple oxides on GaN. A change of insulator within one group's values was 0.63 eV off, against 1.03 eV for predicting no change, but among the metal oxides alone it was hardly better than predicting no change. Barriers for electrons failed the same check (1.6 eV off, no better than no change), and oxynitrides, the interface's own dipole and the other properties are unchecked.", "properties": {"barrier for holes": {"bar": "missed, with an error in a change of 0.63 eV, where 0.5 was allowed and predicting no change gives 1.03", "least_change_taken_as_resolved": "0.65 eV"}}, "failed": {"barrier for electrons": "an error in a change of 1.63 eV, against a bar of 0.50 and 1.60 for predicting no change"}}, "known_limit": "Against 12 measured cases on GaN and SiC, ten of this method's conduction edges were within about 0.8 eV, as often high as low. MgO's was about 3 eV too low, and that of an oxide of Al and Ti 1.5 eV too high. So a change in the barrier for electrons between insulators was no better than predicting none.", "caveats": ["By our own rule, a cell is partly crystallised if its cations' strongest Bragg peak is over half a perfect crystal's. Glassy ones have 0.15 to 0.4 of it, and some lie between.", "The hybrid's gaps of these glasses can miss those of real films by about 2 eV either way. Silica's is 9.9 eV against a measured 8.9 (Afanas'ev and Stesmans, 2000), and MgO's barriers on GaN are 2.3 eV for holes and 0.1 for electrons, against a measured 1.2 and 2.8 (Supardan and colleagues, 2019)."], "quench_ps": 14.4, "partly_crystallised": false, "strongest_bragg_peak_of_the_cations": 0.281, "barriers_ev": {"electrons": 2.489, "holes": 2.708}, "r2scan_gap_at_one_k_point_ev": 3.129, "largest_force_left_ev_angstrom": 0.114, "structure_from_learned_potential": {"lattice_angstrom": [[9.228, 5.328, 0.0], [-9.228, 5.328, 0.0], [0.0, 0.0, 44.586]], "sites_fractional": [["Si", 0.0069, 0.5005, 0.6131], ["Si", 0.168, 0.8302, 0.6128], ["Si", 0.0011, 0.9951, 0.6155], ["Si", 0.1653, 0.3275, 0.6142], ["Si", 0.3349, 0.6694, 0.6143], ["Si", 0.3335, 0.162, 0.6138], ["Si", 0.5063, 0.5053, 0.6187], ["Si", 0.6658, 0.8422, 0.6148], ["Si", 0.4948, 0.9966, 0.6147], ["Si", 0.6687, 0.3341, 0.6152], ["Si", 0.8352, 0.6704, 0.6139], ["Si", 0.8394, 0.1734, 0.6135], ["C", 0.1692, 0.6662, 0.599], ["C", 0.3334, 0.9981, 0.5991], ["C", 0.1676, 0.1633, 0.6006], ["C", 0.3363, 0.4996, 0.6031], ["C", 0.499, 0.8343, 0.5995], ["C", 0.5019, 0.3362, 0.6026], ["C", 0.6667, 0.6708, 0.6018], ["C", 0.837, 0.0035, 0.6013], ["C", 0.6655, 0.165, 0.6014], ["C", 0.8355, 0.5006, 0.6014], ["C", 0.0021, 0.8319, 0.5995], ["C", 0.0037, 0.3345, 0.5986], ["Si", 0.1672, 0.6666, 0.5574], ["Si", 0.3334, 0.9995, 0.5575], ["Si", 0.1664, 0.1656, 0.5583], ["Si", 0.3345, 0.5001, 0.5591], ["Si", 0.4996, 0.8335, 0.5578], ["Si", 0.5004, 0.3346, 0.559], ["Si", 0.6658, 0.6671, 0.5588], ["Si", 0.8341, 0.0005, 0.5585], ["Si", 0.666, 0.1661, 0.5584], ["Si", 0.8336, 0.5, 0.5584], ["Si", 0.0004, 0.8332, 0.5578], ["Si", 0.0007, 0.3334, 0.5573], ["C", 0.1667, 0.5, 0.5442], ["C", 0.3333, 0.8333, 0.5442], ["C", 0.1667, 1.0, 0.5442], ["C", 0.3333, 0.3333, 0.5442], ["C", 0.5, 0.6667, 0.5442], ["C", 0.5, 0.1667, 0.5442], ["C", 0.6667, 0.5, 0.5442], ["C", 0.8333, 0.8333, 0.5442], ["C", 0.6667, 1.0, 0.5442], ["C", 0.8333, 0.3333, 0.5442], ["C", 0.0, 0.6667, 0.5442], ["C", 0.0, 0.1667, 0.5442], ["Si", 0.1667, 0.5, 0.5017], ["Si", 0.3333, 0.8333, 0.5017], ["Si", 0.1667, 1.0, 0.5017], ["Si", 0.3333, 0.3333, 0.5017], ["Si", 0.5, 0.6667, 0.5017], ["Si", 0.5, 0.1667, 0.5017], ["Si", 0.6667, 0.5, 0.5017], ["Si", 0.8333, 0.8333, 0.5017], ["Si", 0.6667, 1.0, 0.5017], ["Si", 0.8333, 0.3333, 0.5017], ["Si", 0.0, 0.6667, 0.5017], ["Si", 0.0, 0.1667, 0.5017], ["C", 0.1667, 0.6667, 0.4875], ["C", 0.3333, 0.0, 0.4875], ["C", 0.1667, 0.1667, 0.4875], ["C", 0.3333, 0.5, 0.4875], ["C", 0.5, 0.8333, 0.4875], ["C", 0.5, 0.3333, 0.4875], ["C", 0.6667, 0.6667, 0.4875], ["C", 0.8333, 0.0, 0.4875], ["C", 0.6667, 0.1667, 0.4875], ["C", 0.8333, 0.5, 0.4875], ["C", 0.0, 0.8333, 0.4875], ["C", 0.0, 0.3333, 0.4875], ["Si", 0.1667, 0.6667, 0.4452], ["Si", 0.3333, 0.0, 0.4452], ["Si", 0.1667, 0.1667, 0.4452], ["Si", 0.3333, 0.5, 0.4452], ["Si", 0.5, 0.8333, 0.4452], ["Si", 0.5, 0.3333, 0.4452], ["Si", 0.6667, 0.6667, 0.4452], ["Si", 0.8333, 0.0, 0.4452], ["Si", 0.6667, 0.1667, 0.4452], ["Si", 0.8333, 0.5, 0.4452], ["Si", 0.0, 0.8333, 0.4452], ["Si", 0.0, 0.3333, 0.4452], ["C", 1.0, 0.5, 0.4312], ["C", 0.1667, 0.8333, 0.4312], ["C", 0.0, 0.0, 0.4312], ["C", 0.1667, 0.3333, 0.4312], ["C", 0.3333, 0.6667, 0.4312], ["C", 0.3333, 0.1667, 0.4312], ["C", 0.5, 0.5, 0.4312], ["C", 0.6667, 0.8333, 0.4312], ["C", 0.5, 1.0, 0.4312], ["C", 0.6667, 0.3333, 0.4312], ["C", 0.8333, 0.6667, 0.4312], ["C", 0.8333, 0.1667, 0.4312], ["Si", 1.0, 0.5, 0.3887], ["Si", 0.1667, 0.8333, 0.3887], ["Si", 0.0, 0.0, 0.3887], ["Si", 0.1667, 0.3333, 0.3887], ["Si", 0.3333, 0.6667, 0.3887], ["Si", 0.3333, 0.1667, 0.3887], ["Si", 0.5, 0.5, 0.3887], ["Si", 0.6667, 0.8333, 0.3887], ["Si", 0.5, 1.0, 0.3887], ["Si", 0.6667, 0.3333, 0.3887], ["Si", 0.8333, 0.6667, 0.3887], ["Si", 0.8333, 0.1667, 0.3887], ["C", 0.1667, 0.6667, 0.3746], ["C", 0.3333, 0.0, 0.3746], ["C", 0.1667, 0.1667, 0.3746], ["C", 0.3333, 0.5, 0.3746], ["C", 0.5, 0.8333, 0.3746], ["C", 0.5, 0.3333, 0.3746], ["C", 0.6667, 0.6667, 0.3746], ["C", 0.8333, 0.0, 0.3746], ["C", 0.6667, 0.1667, 0.3746], ["C", 0.8333, 0.5, 0.3746], ["C", 0.0, 0.8333, 0.3746], ["C", 0.0, 0.3333, 0.3746], ["H", 0.1667, 0.6667, 0.3506], ["H", 0.3333, 0.0, 0.3506], ["H", 0.1667, 0.1667, 0.3506], ["H", 0.3333, 0.5, 0.3506], ["H", 0.5, 0.8333, 0.3506], ["H", 0.5, 0.3333, 0.3506], ["H", 0.6667, 0.6667, 0.3506], ["H", 0.8333, 0.0, 0.3506], ["H", 0.6667, 0.1667, 0.3506], ["H", 0.8333, 0.5, 0.3506], ["H", 0.0, 0.8333, 0.3506], ["H", 0.0, 0.3333, 0.3506], ["Si", 0.9988, 0.5079, 0.0004], ["Si", 0.1658, 0.8363, 0.0023], ["Si", 0.0015, 0.0026, 0.0008], ["Si", 0.164, 0.3345, 0.0], ["Si", 0.3292, 0.6719, 0.9966], ["Si", 0.3319, 0.164, 0.9994], ["Si", 0.5025, 0.5058, 0.0003], ["Si", 0.669, 0.835, 0.9997], ["Si", 0.5033, 0.0068, 0.0001], ["Si", 0.6741, 0.3427, 0.9986], ["Si", 0.8317, 0.6695, 0.0021], ["Si", 0.8326, 0.1653, 0.9997], ["C", 0.1677, 0.6696, 0.0146], ["C", 0.3354, 0.0018, 0.0148], ["C", 0.1687, 0.1696, 0.0142], ["C", 0.3322, 0.5045, 0.012], ["C", 0.4998, 0.836, 0.012], ["C", 0.5001, 0.3344, 0.0123], ["C", 0.666, 0.6698, 0.0157], ["C", 0.8347, 0.0017, 0.0145], ["C", 0.6696, 0.1719, 0.0136], ["C", 0.8343, 0.5045, 0.0156], ["C", 0.9996, 0.8367, 0.0151], ["C", 0.9974, 0.3363, 0.0132], ["Si", 0.1672, 0.6669, 0.0566], ["Si", 0.3341, 0.0005, 0.0568], ["Si", 0.1674, 0.1673, 0.0565], ["Si", 0.333, 0.5013, 0.0556], ["Si", 0.4994, 0.8333, 0.0556], ["Si", 0.5001, 0.3334, 0.0557], ["Si", 0.6665, 0.6673, 0.0571], ["Si", 0.8335, 0.0, 0.0566], ["Si", 0.6675, 0.1679, 0.0562], ["Si", 0.8334, 0.5004, 0.057], ["Si", 0.9996, 0.8339, 0.057], ["Si", 0.999, 0.3337, 0.0561], ["C", 0.1667, 0.5, 0.0705], ["C", 0.3333, 0.8333, 0.0705], ["C", 0.1667, 1.0, 0.0705], ["C", 0.3333, 0.3333, 0.0705], ["C", 0.5, 0.6667, 0.0705], ["C", 0.5, 0.1667, 0.0705], ["C", 0.6667, 0.5, 0.0705], ["C", 0.8333, 0.8333, 0.0705], ["C", 0.6667, 1.0, 0.0705], ["C", 0.8333, 0.3333, 0.0705], ["C", 0.0, 0.6667, 0.0705], ["C", 0.0, 0.1667, 0.0705], ["Si", 0.1667, 0.5, 0.1129], ["Si", 0.3333, 0.8333, 0.1129], ["Si", 0.1667, 1.0, 0.1129], ["Si", 0.3333, 0.3333, 0.1129], ["Si", 0.5, 0.6667, 0.1129], ["Si", 0.5, 0.1667, 0.1129], ["Si", 0.6667, 0.5, 0.1129], ["Si", 0.8333, 0.8333, 0.1129], ["Si", 0.6667, 1.0, 0.1129], ["Si", 0.8333, 0.3333, 0.1129], ["Si", 0.0, 0.6667, 0.1129], ["Si", 0.0, 0.1667, 0.1129], ["C", 0.1667, 0.6667, 0.1271], ["C", 0.3333, 0.0, 0.1271], ["C", 0.1667, 0.1667, 0.1271], ["C", 0.3333, 0.5, 0.1271], ["C", 0.5, 0.8333, 0.1271], ["C", 0.5, 0.3333, 0.1271], ["C", 0.6667, 0.6667, 0.1271], ["C", 0.8333, 0.0, 0.1271], ["C", 0.6667, 0.1667, 0.1271], ["C", 0.8333, 0.5, 0.1271], ["C", 0.0, 0.8333, 0.1271], ["C", 0.0, 0.3333, 0.1271], ["Si", 0.1667, 0.6667, 0.1694], ["Si", 0.3333, 0.0, 0.1694], ["Si", 0.1667, 0.1667, 0.1694], ["Si", 0.3333, 0.5, 0.1694], ["Si", 0.5, 0.8333, 0.1694], ["Si", 0.5, 0.3333, 0.1694], ["Si", 0.6667, 0.6667, 0.1694], ["Si", 0.8333, 0.0, 0.1694], ["Si", 0.6667, 0.1667, 0.1694], ["Si", 0.8333, 0.5, 0.1694], ["Si", 0.0, 0.8333, 0.1694], ["Si", 0.0, 0.3333, 0.1694], ["C", 1.0, 0.5, 0.1834], ["C", 0.1667, 0.8333, 0.1834], ["C", 0.0, 0.0, 0.1834], ["C", 0.1667, 0.3333, 0.1834], ["C", 0.3333, 0.6667, 0.1834], ["C", 0.3333, 0.1667, 0.1834], ["C", 0.5, 0.5, 0.1834], ["C", 0.6667, 0.8333, 0.1834], ["C", 0.5, 1.0, 0.1834], ["C", 0.6667, 0.3333, 0.1834], ["C", 0.8333, 0.6667, 0.1834], ["C", 0.8333, 0.1667, 0.1834], ["Si", 1.0, 0.5, 0.2259], ["Si", 0.1667, 0.8333, 0.2259], ["Si", 0.0, 0.0, 0.2259], ["Si", 0.1667, 0.3333, 0.2259], ["Si", 0.3333, 0.6667, 0.2259], ["Si", 0.3333, 0.1667, 0.2259], ["Si", 0.5, 0.5, 0.2259], ["Si", 0.6667, 0.8333, 0.2259], ["Si", 0.5, 1.0, 0.2259], ["Si", 0.6667, 0.3333, 0.2259], ["Si", 0.8333, 0.6667, 0.2259], ["Si", 0.8333, 0.1667, 0.2259], ["C", 0.1667, 0.6667, 0.24], ["C", 0.3333, 0.0, 0.24], ["C", 0.1667, 0.1667, 0.24], ["C", 0.3333, 0.5, 0.24], ["C", 0.5, 0.8333, 0.24], ["C", 0.5, 0.3333, 0.24], ["C", 0.6667, 0.6667, 0.24], ["C", 0.8333, 0.0, 0.24], ["C", 0.6667, 0.1667, 0.24], ["C", 0.8333, 0.5, 0.24], ["C", 0.0, 0.8333, 0.24], ["C", 0.0, 0.3333, 0.24], ["H", 0.1667, 0.6667, 0.264], ["H", 0.3333, 0.0, 0.264], ["H", 0.1667, 0.1667, 0.264], ["H", 0.3333, 0.5, 0.264], ["H", 0.5, 0.8333, 0.264], ["H", 0.5, 0.3333, 0.264], ["H", 0.6667, 0.6667, 0.264], ["H", 0.8333, 0.0, 0.264], ["H", 0.6667, 0.1667, 0.264], ["H", 0.8333, 0.5, 0.264], ["H", 0.0, 0.8333, 0.264], ["H", 0.0, 0.3333, 0.264], ["O", 0.0847, 0.1053, 0.7048], ["Be", 0.3387, 0.4332, 0.8938], ["O", 0.2277, 0.5688, 0.741], ["Be", 0.1403, 0.9717, 0.9496], ["Be", 0.4058, 0.4182, 0.7911], ["O", 0.9796, 0.3803, 0.7624], ["O", 0.4842, 0.081, 0.8479], ["Be", 0.8614, 0.9934, 0.8605], ["Be", 0.9528, 0.0386, 0.8088], ["O", 0.6433, 0.8697, 0.6502], ["O", 0.4698, 0.313, 0.8633], ["O", 0.3012, 0.3197, 0.8165], ["O", 0.4141, 0.3718, 0.9149], ["O", 0.3285, 0.127, 0.6494], ["O", 0.3211, 0.1276, 0.9629], ["Be", 0.4468, 0.2658, 0.8991], ["Be", 0.0488, 0.1772, 0.8839], ["Be", 0.4842, 0.8832, 0.7319], ["O", 0.0094, 0.02, 0.8728], ["Be", 0.5234, 0.4978, 0.9325], ["O", 0.2, 0.9024, 0.8686], ["Be", 0.1961, 0.2022, 0.7947], ["Be", 0.7233, 0.1179, 0.7131], ["Be", 0.1004, 0.9544, 0.7101], ["Be", 0.1063, 0.9651, 0.8835], ["Be", 0.1846, 0.7568, 0.8009], ["O", 0.926, 0.5883, 0.7439], ["Be", 0.3124, 0.3048, 0.8493], ["O", 0.5116, 0.8295, 0.7002], ["O", 0.4079, 0.5515, 0.7777], ["Be", 0.0218, 0.3479, 0.6635], ["Be", 0.829, 0.4232, 0.8199], ["O", 0.151, 0.638, 0.6974], ["O", 0.5965, 0.0241, 0.8012], ["O", 0.6185, 0.0554, 0.7402], ["O", 0.8279, 0.1357, 0.9626], ["O", 0.4448, 0.556, 0.7145], ["Be", 0.1322, 0.4958, 0.7111], ["O", 0.5189, 0.3812, 0.78], ["Be", 0.444, 0.1121, 0.9464], ["O", 0.9794, 0.197, 0.8042], ["O", 0.0693, 0.3475, 0.6974], ["O", 0.6781, 0.8288, 0.9632], ["Be", 0.3254, 0.9533, 0.8464], ["O", 0.3218, 0.3065, 0.6895], ["Be", 0.5828, 0.8836, 0.895], ["Be", 0.3896, 0.6566, 0.8631], ["O", 0.8358, 0.6841, 0.6502], ["O", 0.6767, 0.3253, 0.6522], ["Be", 0.4844, 0.7055, 0.7882], ["O", 0.9991, 0.5429, 0.964], ["Be", 0.7057, 0.6231, 0.6754], ["Be", 0.303, 0.161, 0.6818], ["O", 0.5277, 0.5373, 0.9645], ["O", 0.9013, 0.1733, 0.8629], ["Be", 0.1009, 0.9321, 0.7781], ["O", 0.0673, 0.783, 0.7881], ["O", 0.9694, 0.1251, 0.7495], ["Be", 0.4674, 0.8837, 0.8153], ["Be", 0.1846, 0.8404, 0.901], ["Be", 0.3046, 0.6651, 0.919], ["O", 0.4251, 0.7582, 0.8937], ["O", 0.7467, 0.5294, 0.6971], ["Be", 0.7123, 0.3834, 0.6871], ["O", 0.6598, 0.6393, 0.918], ["O", 0.1365, 0.3061, 0.65], ["O", 0.4328, 0.1515, 0.7438], ["Be", 0.7343, 0.2257, 0.665], ["Be", 0.5834, 0.1337, 0.8197], ["O", 0.1373, 0.313, 0.9642], ["O", 0.0364, 0.2031, 0.9177], ["Be", 0.6656, 0.841, 0.8372], ["O", 0.1447, 0.9835, 0.7452], ["O", 0.4787, 0.1551, 0.9135], ["Be", 0.1509, 0.459, 0.8813], ["O", 0.329, 0.8656, 0.7364], ["Be", 0.6939, 0.696, 0.9524], ["Be", 0.9534, 0.8246, 0.6674], ["Be", 0.9872, 0.1406, 0.9492], ["O", 0.2987, 0.6793, 0.96], ["Be", 0.7649, 0.5926, 0.9003], ["Be", 0.1704, 0.6634, 0.6636], ["Be", 0.9432, 0.2538, 0.832], ["Be", 0.8629, 0.2916, 0.8774], ["O", 0.9546, 0.4049, 0.8318], ["O", 0.1577, 0.8371, 0.9656], ["Be", 0.6088, 0.1443, 0.9004], ["O", 0.4669, 0.5594, 0.8703], ["O", 0.0384, 0.5031, 0.6495], ["Be", 0.1198, 0.5279, 0.8287], ["Be", 0.3668, 0.5499, 0.7444], ["Be", 0.1249, 0.1304, 0.7426], ["Be", 0.5871, 0.1842, 0.7464], ["Be", 0.8378, 0.5231, 0.951], ["Be", 0.8915, 0.6444, 0.7143], ["O", 0.993, 0.968, 0.6512], ["Be", 0.3062, 0.0015, 0.7322], ["O", 0.3358, 0.6919, 0.6511], ["O", 0.7063, 0.267, 0.8791], ["O", 0.8173, 0.6612, 0.9654], ["Be", 0.125, 0.5166, 0.7691], ["O", 0.5087, 0.7633, 0.8234], ["O", 0.702, 0.3695, 0.9627], ["Be", 0.311, 0.9736, 0.6641], ["O", 0.8233, 0.5276, 0.7973], ["O", 0.8545, 0.212, 0.6499], ["Be", 0.1479, 0.3499, 0.931], ["O", 0.2716, 0.0135, 0.6964], ["O", 0.2493, 0.4934, 0.9125], ["O", 0.9967, 0.423, 0.8914], ["O", 0.0183, 0.0139, 0.9636], ["O", 0.1348, 0.9388, 0.9163], ["Be", 0.9421, 0.0975, 0.7159], ["Be", 0.5555, 0.7113, 0.7063], ["O", 0.8661, 0.5576, 0.916], ["O", 0.5316, 0.5218, 0.6562], ["O", 0.9817, 0.8006, 0.7], ["Be", 0.5867, 0.2519, 0.855], ["O", 0.1772, 0.82, 0.6499], ["Be", 0.2351, 0.7146, 0.7253], ["Be", 0.4814, 0.8374, 0.6654], ["O", 0.7133, 0.5951, 0.8682], ["Be", 0.671, 0.0438, 0.9465], ["Be", 0.4326, 0.4625, 0.6867], ["O", 0.7263, 0.2509, 0.6985], ["Be", 0.557, 0.4831, 0.8627], ["O", 0.2557, 0.2545, 0.7616], ["O", 0.8173, 0.9341, 0.8262], ["Be", 0.1493, 0.6912, 0.9521], ["O", 0.523, 0.0333, 0.9628], ["Be", 0.6385, 0.6846, 0.8834], ["Be", 0.8644, 0.4249, 0.7545], ["O", 0.1624, 0.6026, 0.7979], ["Be", 0.9358, 0.6439, 0.7768], ["O", 0.7988, 0.0421, 0.6998], ["O", 0.2257, 0.5666, 0.8548], ["O", 0.5311, 0.8175, 0.7626], ["O", 0.2094, 0.3126, 0.8727], ["Be", 0.4083, 0.2647, 0.7587], ["Be", 0.1567, 0.2649, 0.687], ["Be", 0.6662, 0.3918, 0.7866], ["O", 0.1597, 0.692, 0.9154], ["O", 0.0921, 0.0388, 0.7999], ["O", 0.4694, 0.9796, 0.6523], ["O", 0.6854, 0.8504, 0.8735], ["Be", 0.9694, 0.2357, 0.7711], ["O", 0.7065, 0.317, 0.7605], ["O", 0.6446, 0.0276, 0.9125], ["Be", 0.7221, 0.8974, 0.6823], ["Be", 0.0007, 0.5512, 0.9067], ["Be", 0.6116, 0.9777, 0.7703], ["O", 0.7014, 0.7502, 0.6929], ["O", 0.3167, 0.8632, 0.8185], ["O", 0.6655, 0.2996, 0.8217]]}, "structure_after_r2scan": {"lattice_angstrom": [[9.228, 5.328, 0.0], [-9.228, 5.328, 0.0], [0.0, 0.0, 44.586]], "sites_fractional": [["Si", 0.0048, 0.4972, 0.6132], ["Si", 0.1654, 0.8268, 0.6128], ["Si", 0.998, 0.9915, 0.6158], ["Si", 0.1631, 0.3241, 0.6143], ["Si", 0.3329, 0.6658, 0.6141], ["Si", 0.3315, 0.1588, 0.6138], ["Si", 0.5038, 0.5013, 0.6184], ["Si", 0.6637, 0.8383, 0.6145], ["Si", 0.4934, 0.9936, 0.6145], ["Si", 0.6666, 0.3313, 0.6149], ["Si", 0.8329, 0.6666, 0.6139], ["Si", 0.8374, 0.1702, 0.6134], ["C", 0.167, 0.6633, 0.599], ["C", 0.3315, 0.9952, 0.5991], ["C", 0.1656, 0.1601, 0.6008], ["C", 0.3341, 0.4964, 0.6031], ["C", 0.4974, 0.8313, 0.5994], ["C", 0.4997, 0.3328, 0.6024], ["C", 0.665, 0.6677, 0.6018], ["C", 0.8351, 0.0007, 0.6013], ["C", 0.6639, 0.1627, 0.6013], ["C", 0.8338, 0.4979, 0.6014], ["C", 0.9999, 0.829, 0.5997], ["C", 0.002, 0.3316, 0.5987], ["Si", 0.1668, 0.6661, 0.5575], ["Si", 0.333, 0.9988, 0.5576], ["Si", 0.166, 0.165, 0.5584], ["Si", 0.334, 0.4994, 0.5592], ["Si", 0.4993, 0.8331, 0.5578], ["Si", 0.4999, 0.3338, 0.559], ["Si", 0.6656, 0.6667, 0.5588], ["Si", 0.834, 0.0002, 0.5585], ["Si", 0.6656, 0.1654, 0.5584], ["Si", 0.8336, 0.4996, 0.5584], ["Si", 0.0002, 0.8328, 0.5579], ["Si", 0.0005, 0.3331, 0.5574], ["C", 0.1667, 0.5, 0.5442], ["C", 0.3333, 0.8333, 0.5442], ["C", 0.1667, 1.0, 0.5442], ["C", 0.3333, 0.3333, 0.5442], ["C", 0.5, 0.6667, 0.5442], ["C", 0.5, 0.1667, 0.5442], ["C", 0.6667, 0.5, 0.5442], ["C", 0.8333, 0.8333, 0.5442], ["C", 0.6667, 1.0, 0.5442], ["C", 0.8333, 0.3333, 0.5442], ["C", 0.0, 0.6667, 0.5442], ["C", 0.0, 0.1667, 0.5442], ["Si", 0.1667, 0.5, 0.5017], ["Si", 0.3333, 0.8333, 0.5017], ["Si", 0.1667, 1.0, 0.5017], ["Si", 0.3333, 0.3333, 0.5017], ["Si", 0.5, 0.6667, 0.5017], ["Si", 0.5, 0.1667, 0.5017], ["Si", 0.6667, 0.5, 0.5017], ["Si", 0.8333, 0.8333, 0.5017], ["Si", 0.6667, 1.0, 0.5017], ["Si", 0.8333, 0.3333, 0.5017], ["Si", 0.0, 0.6667, 0.5017], ["Si", 0.0, 0.1667, 0.5017], ["C", 0.1667, 0.6667, 0.4875], ["C", 0.3333, 0.0, 0.4875], ["C", 0.1667, 0.1667, 0.4875], ["C", 0.3333, 0.5, 0.4875], ["C", 0.5, 0.8333, 0.4875], ["C", 0.5, 0.3333, 0.4875], ["C", 0.6667, 0.6667, 0.4875], ["C", 0.8333, 0.0, 0.4875], ["C", 0.6667, 0.1667, 0.4875], ["C", 0.8333, 0.5, 0.4875], ["C", 0.0, 0.8333, 0.4875], ["C", 0.0, 0.3333, 0.4875], ["Si", 0.1667, 0.6667, 0.4452], ["Si", 0.3333, 0.0, 0.4452], ["Si", 0.1667, 0.1667, 0.4452], ["Si", 0.3333, 0.5, 0.4452], ["Si", 0.5, 0.8333, 0.4452], ["Si", 0.5, 0.3333, 0.4452], ["Si", 0.6667, 0.6667, 0.4452], ["Si", 0.8333, 0.0, 0.4452], ["Si", 0.6667, 0.1667, 0.4452], ["Si", 0.8333, 0.5, 0.4452], ["Si", 0.0, 0.8333, 0.4452], ["Si", 0.0, 0.3333, 0.4452], ["C", 1.0, 0.5, 0.4312], ["C", 0.1667, 0.8333, 0.4312], ["C", 0.0, 0.0, 0.4312], ["C", 0.1667, 0.3333, 0.4312], ["C", 0.3333, 0.6667, 0.4312], ["C", 0.3333, 0.1667, 0.4312], ["C", 0.5, 0.5, 0.4312], ["C", 0.6667, 0.8333, 0.4312], ["C", 0.5, 1.0, 0.4312], ["C", 0.6667, 0.3333, 0.4312], ["C", 0.8333, 0.6667, 0.4312], ["C", 0.8333, 0.1667, 0.4312], ["Si", 1.0, 0.5, 0.3887], ["Si", 0.1667, 0.8333, 0.3887], ["Si", 0.0, 0.0, 0.3887], ["Si", 0.1667, 0.3333, 0.3887], ["Si", 0.3333, 0.6667, 0.3887], ["Si", 0.3333, 0.1667, 0.3887], ["Si", 0.5, 0.5, 0.3887], ["Si", 0.6667, 0.8333, 0.3887], ["Si", 0.5, 1.0, 0.3887], ["Si", 0.6667, 0.3333, 0.3887], ["Si", 0.8333, 0.6667, 0.3887], ["Si", 0.8333, 0.1667, 0.3887], ["C", 0.1667, 0.6667, 0.3746], ["C", 0.3333, 0.0, 0.3746], ["C", 0.1667, 0.1667, 0.3746], ["C", 0.3333, 0.5, 0.3746], ["C", 0.5, 0.8333, 0.3746], ["C", 0.5, 0.3333, 0.3746], ["C", 0.6667, 0.6667, 0.3746], ["C", 0.8333, 0.0, 0.3746], ["C", 0.6667, 0.1667, 0.3746], ["C", 0.8333, 0.5, 0.3746], ["C", 0.0, 0.8333, 0.3746], ["C", 0.0, 0.3333, 0.3746], ["H", 0.1667, 0.6667, 0.3506], ["H", 0.3333, 0.0, 0.3506], ["H", 0.1667, 0.1667, 0.3506], ["H", 0.3333, 0.5, 0.3506], ["H", 0.5, 0.8333, 0.3506], ["H", 0.5, 0.3333, 0.3506], ["H", 0.6667, 0.6667, 0.3506], ["H", 0.8333, 0.0, 0.3506], ["H", 0.6667, 0.1667, 0.3506], ["H", 0.8333, 0.5, 0.3506], ["H", 0.0, 0.8333, 0.3506], ["H", 0.0, 0.3333, 0.3506], ["Si", 0.9977, 0.5067, 0.0004], ["Si", 0.1662, 0.8355, 0.0024], ["Si", 0.0023, 0.0018, 0.0008], ["Si", 0.1638, 0.3333, 0.0], ["Si", 0.3287, 0.6695, 0.9972], ["Si", 0.3318, 0.1629, 0.9994], ["Si", 0.5022, 0.5071, 0.0001], ["Si", 0.6677, 0.8372, 0.0003], ["Si", 0.5021, 0.0047, 0.0004], ["Si", 0.6727, 0.3424, 0.9985], ["Si", 0.8316, 0.6707, 0.002], ["Si", 0.8332, 0.1648, 0.9994], ["C", 0.1671, 0.6685, 0.0146], ["C", 0.3351, 0.0011, 0.0151], ["C", 0.1689, 0.1691, 0.0142], ["C", 0.3317, 0.5032, 0.0122], ["C", 0.4984, 0.8344, 0.0126], ["C", 0.4995, 0.3351, 0.012], ["C", 0.666, 0.6713, 0.0155], ["C", 0.835, 0.0012, 0.0146], ["C", 0.6695, 0.1716, 0.0133], ["C", 0.8336, 0.5047, 0.0154], ["C", 1.0, 0.8361, 0.0151], ["C", 0.9975, 0.3362, 0.013], ["Si", 0.167, 0.6667, 0.0566], ["Si", 0.334, 0.0003, 0.0569], ["Si", 0.1675, 0.1671, 0.0564], ["Si", 0.3329, 0.5009, 0.0557], ["Si", 0.4991, 0.8328, 0.0558], ["Si", 0.4997, 0.3333, 0.0556], ["Si", 0.6666, 0.6677, 0.057], ["Si", 0.8337, 0.9999, 0.0566], ["Si", 0.6677, 0.168, 0.056], ["Si", 0.8333, 0.5004, 0.0569], ["Si", 0.9996, 0.8337, 0.057], ["Si", 0.9988, 0.3337, 0.056], ["C", 0.1667, 0.5, 0.0705], ["C", 0.3333, 0.8333, 0.0705], ["C", 0.1667, 1.0, 0.0705], ["C", 0.3333, 0.3333, 0.0705], ["C", 0.5, 0.6667, 0.0705], ["C", 0.5, 0.1667, 0.0705], ["C", 0.6667, 0.5, 0.0705], ["C", 0.8333, 0.8333, 0.0705], ["C", 0.6667, 1.0, 0.0705], ["C", 0.8333, 0.3333, 0.0705], ["C", 0.0, 0.6667, 0.0705], ["C", 0.0, 0.1667, 0.0705], ["Si", 0.1667, 0.5, 0.1129], ["Si", 0.3333, 0.8333, 0.1129], ["Si", 0.1667, 1.0, 0.1129], ["Si", 0.3333, 0.3333, 0.1129], ["Si", 0.5, 0.6667, 0.1129], ["Si", 0.5, 0.1667, 0.1129], ["Si", 0.6667, 0.5, 0.1129], ["Si", 0.8333, 0.8333, 0.1129], ["Si", 0.6667, 1.0, 0.1129], ["Si", 0.8333, 0.3333, 0.1129], ["Si", 0.0, 0.6667, 0.1129], ["Si", 0.0, 0.1667, 0.1129], ["C", 0.1667, 0.6667, 0.1271], ["C", 0.3333, 0.0, 0.1271], ["C", 0.1667, 0.1667, 0.1271], ["C", 0.3333, 0.5, 0.1271], ["C", 0.5, 0.8333, 0.1271], ["C", 0.5, 0.3333, 0.1271], ["C", 0.6667, 0.6667, 0.1271], ["C", 0.8333, 0.0, 0.1271], ["C", 0.6667, 0.1667, 0.1271], ["C", 0.8333, 0.5, 0.1271], ["C", 0.0, 0.8333, 0.1271], ["C", 0.0, 0.3333, 0.1271], ["Si", 0.1667, 0.6667, 0.1694], ["Si", 0.3333, 0.0, 0.1694], ["Si", 0.1667, 0.1667, 0.1694], ["Si", 0.3333, 0.5, 0.1694], ["Si", 0.5, 0.8333, 0.1694], ["Si", 0.5, 0.3333, 0.1694], ["Si", 0.6667, 0.6667, 0.1694], ["Si", 0.8333, 0.0, 0.1694], ["Si", 0.6667, 0.1667, 0.1694], ["Si", 0.8333, 0.5, 0.1694], ["Si", 0.0, 0.8333, 0.1694], ["Si", 0.0, 0.3333, 0.1694], ["C", 1.0, 0.5, 0.1834], ["C", 0.1667, 0.8333, 0.1834], ["C", 0.0, 0.0, 0.1834], ["C", 0.1667, 0.3333, 0.1834], ["C", 0.3333, 0.6667, 0.1834], ["C", 0.3333, 0.1667, 0.1834], ["C", 0.5, 0.5, 0.1834], ["C", 0.6667, 0.8333, 0.1834], ["C", 0.5, 1.0, 0.1834], ["C", 0.6667, 0.3333, 0.1834], ["C", 0.8333, 0.6667, 0.1834], ["C", 0.8333, 0.1667, 0.1834], ["Si", 1.0, 0.5, 0.2259], ["Si", 0.1667, 0.8333, 0.2259], ["Si", 0.0, 0.0, 0.2259], ["Si", 0.1667, 0.3333, 0.2259], ["Si", 0.3333, 0.6667, 0.2259], ["Si", 0.3333, 0.1667, 0.2259], ["Si", 0.5, 0.5, 0.2259], ["Si", 0.6667, 0.8333, 0.2259], ["Si", 0.5, 1.0, 0.2259], ["Si", 0.6667, 0.3333, 0.2259], ["Si", 0.8333, 0.6667, 0.2259], ["Si", 0.8333, 0.1667, 0.2259], ["C", 0.1667, 0.6667, 0.24], ["C", 0.3333, 0.0, 0.24], ["C", 0.1667, 0.1667, 0.24], ["C", 0.3333, 0.5, 0.24], ["C", 0.5, 0.8333, 0.24], ["C", 0.5, 0.3333, 0.24], ["C", 0.6667, 0.6667, 0.24], ["C", 0.8333, 0.0, 0.24], ["C", 0.6667, 0.1667, 0.24], ["C", 0.8333, 0.5, 0.24], ["C", 0.0, 0.8333, 0.24], ["C", 0.0, 0.3333, 0.24], ["H", 0.1667, 0.6667, 0.264], ["H", 0.3333, 0.0, 0.264], ["H", 0.1667, 0.1667, 0.264], ["H", 0.3333, 0.5, 0.264], ["H", 0.5, 0.8333, 0.264], ["H", 0.5, 0.3333, 0.264], ["H", 0.6667, 0.6667, 0.264], ["H", 0.8333, 0.0, 0.264], ["H", 0.6667, 0.1667, 0.264], ["H", 0.8333, 0.5, 0.264], ["H", 0.0, 0.8333, 0.264], ["H", 0.0, 0.3333, 0.264], ["O", 0.0807, 0.0956, 0.7056], ["Be", 0.3352, 0.4119, 0.894], ["O", 0.224, 0.5563, 0.7411], ["Be", 0.1456, 0.9709, 0.9494], ["Be", 0.4086, 0.4087, 0.7919], ["O", 0.9765, 0.3618, 0.7632], ["O", 0.4774, 0.0711, 0.846], ["Be", 0.8624, 0.9863, 0.8606], ["Be", 0.9616, 0.027, 0.8093], ["O", 0.6415, 0.8638, 0.6501], ["O", 0.4837, 0.3077, 0.8645], ["O", 0.3082, 0.3087, 0.8176], ["O", 0.4248, 0.3687, 0.9161], ["O", 0.3273, 0.1228, 0.6495], ["O", 0.3213, 0.1228, 0.9629], ["Be", 0.4547, 0.2598, 0.9003], ["Be", 0.0575, 0.1627, 0.8846], ["Be", 0.4796, 0.8723, 0.7314], ["O", 0.0022, 0.0002, 0.874], ["Be", 0.5272, 0.4998, 0.9329], ["O", 0.1987, 0.8877, 0.8682], ["Be", 0.1889, 0.1955, 0.7963], ["Be", 0.7169, 0.1048, 0.7117], ["Be", 0.0996, 0.9457, 0.7101], ["Be", 0.1076, 0.9537, 0.8832], ["Be", 0.1864, 0.7412, 0.8001], ["O", 0.9305, 0.5738, 0.743], ["Be", 0.3236, 0.2827, 0.8498], ["O", 0.5024, 0.8191, 0.6998], ["O", 0.4093, 0.5397, 0.7772], ["Be", 0.0179, 0.3419, 0.6634], ["Be", 0.8308, 0.4085, 0.8191], ["O", 0.1518, 0.6317, 0.6974], ["O", 0.5936, 0.0155, 0.7995], ["O", 0.615, 0.0452, 0.7392], ["O", 0.8307, 0.1302, 0.9627], ["O", 0.4422, 0.5489, 0.7139], ["Be", 0.1324, 0.489, 0.7106], ["O", 0.5189, 0.3696, 0.78], ["Be", 0.4429, 0.0995, 0.9471], ["O", 0.0067, 0.1951, 0.8049], ["O", 0.0646, 0.3399, 0.6975], ["O", 0.673, 0.8413, 0.9628], ["Be", 0.3226, 0.939, 0.8453], ["O", 0.3165, 0.2981, 0.6899], ["Be", 0.5797, 0.872, 0.895], ["Be", 0.3811, 0.6366, 0.867], ["O", 0.8339, 0.6771, 0.6504], ["O", 0.6723, 0.3207, 0.6519], ["Be", 0.4904, 0.696, 0.7864], ["O", 0.9961, 0.5421, 0.9639], ["Be", 0.7045, 0.6159, 0.6756], ["Be", 0.3028, 0.1552, 0.682], ["O", 0.5272, 0.5482, 0.9644], ["O", 0.9104, 0.1666, 0.863], ["Be", 0.1056, 0.9203, 0.7783], ["O", 0.0708, 0.769, 0.787], ["O", 0.9608, 0.1023, 0.751], ["Be", 0.4694, 0.8718, 0.8135], ["Be", 0.1862, 0.8319, 0.9011], ["Be", 0.305, 0.6554, 0.9218], ["O", 0.4224, 0.7441, 0.8956], ["O", 0.7455, 0.5208, 0.6973], ["Be", 0.7062, 0.3736, 0.6867], ["O", 0.6598, 0.6452, 0.9179], ["O", 0.1325, 0.2995, 0.6501], ["O", 0.4308, 0.1431, 0.7434], ["Be", 0.7258, 0.2169, 0.6641], ["Be", 0.5785, 0.1235, 0.8183], ["O", 0.1381, 0.3108, 0.9642], ["O", 0.0355, 0.1937, 0.9177], ["Be", 0.6681, 0.8342, 0.8357], ["O", 0.1438, 0.9731, 0.7453], ["O", 0.4823, 0.145, 0.9144], ["Be", 0.1426, 0.4716, 0.8847], ["O", 0.3252, 0.8554, 0.7373], ["Be", 0.691, 0.7022, 0.9522], ["Be", 0.9533, 0.8169, 0.6673], ["Be", 0.9846, 0.1332, 0.9493], ["O", 0.2968, 0.6722, 0.9602], ["Be", 0.7667, 0.6001, 0.9004], ["Be", 0.1693, 0.6575, 0.6635], ["Be", 0.9554, 0.2451, 0.8323], ["Be", 0.8637, 0.2791, 0.8775], ["O", 0.9555, 0.3909, 0.8323], ["O", 0.1587, 0.8341, 0.9656], ["Be", 0.6137, 0.1313, 0.9031], ["O", 0.4637, 0.547, 0.8708], ["O", 0.0365, 0.4985, 0.6496], ["Be", 0.1192, 0.5145, 0.8291], ["Be", 0.3645, 0.5375, 0.744], ["Be", 0.1221, 0.1172, 0.7435], ["Be", 0.5854, 0.1752, 0.745], ["Be", 0.8326, 0.5247, 0.9516], ["Be", 0.8932, 0.6335, 0.7138], ["O", 0.986, 0.9604, 0.6515], ["Be", 0.3049, 0.9921, 0.7321], ["O", 0.3334, 0.6878, 0.6508], ["O", 0.7047, 0.2435, 0.8792], ["O", 0.8142, 0.666, 0.9653], ["Be", 0.1227, 0.4991, 0.7693], ["O", 0.518, 0.757, 0.8202], ["O", 0.6984, 0.3727, 0.9628], ["Be", 0.3091, 0.9681, 0.6636], ["O", 0.8271, 0.5144, 0.7966], ["O", 0.8507, 0.208, 0.6498], ["Be", 0.1437, 0.3399, 0.9311], ["O", 0.2701, 0.0063, 0.6963], ["O", 0.2452, 0.4798, 0.9121], ["O", 0.9867, 0.4165, 0.8933], ["O", 0.0187, 0.0097, 0.9636], ["O", 0.1429, 0.9358, 0.9162], ["Be", 0.9354, 0.0793, 0.7171], ["Be", 0.552, 0.7056, 0.7058], ["O", 0.8612, 0.5583, 0.9166], ["O", 0.5274, 0.5139, 0.656], ["O", 0.9802, 0.7917, 0.7001], ["Be", 0.5887, 0.2368, 0.8554], ["O", 0.174, 0.8157, 0.65], ["Be", 0.2307, 0.7047, 0.7259], ["Be", 0.4791, 0.8319, 0.6651], ["O", 0.7141, 0.5959, 0.8683], ["Be", 0.6726, 0.0015, 0.9483], ["Be", 0.4279, 0.4544, 0.6862], ["O", 0.7149, 0.2369, 0.6978], ["Be", 0.5606, 0.4765, 0.8629], ["O", 0.2504, 0.2433, 0.7624], ["O", 0.8219, 0.9309, 0.8259], ["Be", 0.1474, 0.6873, 0.9526], ["O", 0.5178, 0.0197, 0.9634], ["Be", 0.6336, 0.6789, 0.8827], ["Be", 0.8646, 0.4095, 0.7537], ["O", 0.1606, 0.5853, 0.7981], ["Be", 0.9396, 0.6298, 0.7759], ["O", 0.7973, 0.0318, 0.6995], ["O", 0.2207, 0.5534, 0.8563], ["O", 0.5327, 0.8072, 0.7608], ["O", 0.2225, 0.2771, 0.8745], ["Be", 0.4038, 0.253, 0.7592], ["Be", 0.1506, 0.2551, 0.6872], ["Be", 0.6672, 0.3814, 0.7857], ["O", 0.1565, 0.6823, 0.9158], ["O", 0.0993, 0.0253, 0.8008], ["O", 0.468, 0.9754, 0.6522], ["O", 0.6793, 0.8425, 0.8721], ["Be", 0.9722, 0.2204, 0.7717], ["O", 0.7055, 0.3071, 0.7593], ["O", 0.6439, 0.0088, 0.9141], ["Be", 0.7286, 0.8906, 0.6807], ["Be", 0.9917, 0.5446, 0.9089], ["Be", 0.6123, 0.9679, 0.7689], ["O", 0.6988, 0.7429, 0.6928], ["O", 0.3172, 0.8465, 0.818], ["O", 0.6683, 0.2882, 0.8218]]}, "definitions": "The barrier for holes is the channel's valence edge less the insulator's, and that for electrons is the insulator's conduction edge less the channel's. By our own rule, the glass's valence edge passes over one filled level for every 20 anions, which in oxides usually puts it 0.2 to 0.7 eV under the highest, and with nitrogen can put it further. Its conduction edge passes over up to as many empty levels that are spread over fewer than ten atoms.", "run_times": ["r²SCAN and HSE06 on the channel's crystal (8 atoms): 8 s on 16 vCPUs (Intel Xeon).", "melt, quench and vibrations of the glass with PET-MAD, 6 runs (152 atoms): 3,662 to 5,825 s each on 4 vCPUs (AMD EPYC).", "r²SCAN relaxation of the glass in the DFT code, 6 runs (152 atoms): 61 to 230 s each on 16 vCPUs (AMD EPYC, Intel Xeon).", "levels of the glass in the DFT code, once with HSE06 and twice with dielectric-dependent PBE0, 6 runs (152 atoms): 126 to 235 s each on 16 vCPUs (AMD EPYC, Intel Xeon).", "melt and quench of the insulator on the channel with PET-MAD, 10 runs (322 atoms): 1,888 to 2,488 s each on 16 vCPUs (AMD EPYC).", "r²SCAN relaxation of the stack in the DFT code, 10 runs (418 atoms): 136 to 324 s each on 16 vCPUs (AMD EPYC)."]}